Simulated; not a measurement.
{"material": "Al₀.₈₇₅Ga₀.₁₂₅N/In₀.₁₈₇₅Ga₀.₈₁₂₅N on GaN(0001)", "family": "junctions of wurtzite nitrides and oxides", "design": {"substrate": "GaN", "face": "0001", "first": "Al0.875Ga0.125N", "second": "In0.1875Ga0.8125N"}, "junction": "Al₀.₈₇₅Ga₀.₁₂₅N/In₀.₁₈₇₅Ga₀.₈₁₂₅N on GaN(0001)", "substrate": "GaN", "face": "0001", "method": "VASP 6.6.1, with our DFT code for larger cells. Each layer is strained to the substrate's lattice and relaxed in r²SCAN+rVV10. Its band edges are HSE06's, plus the shift that spin–orbit coupling gives the valence edge in r²SCAN. In the second layer, the runs without and with the coupling were repeated with a tighter solver, and the shift is from those. A superlattice of the two, relaxed in r²SCAN, lines them up. An alloy's conduction edge is the centre of its lowest unfolded valley. For the second layer, our DFT code then relaxed the small cell and several random ones of 256 atoms in r²SCAN+rVV10, under the same strain, and calculated their levels in HSE06. The random cells' mean edges take the place of the small cell's. They are lined up with that cell by the mean potential at their atoms. The two programs' energies are matched at the small cell's highest filled and lowest empty levels, and our DFT code's unfolded weights are scaled to match VASP's in the small cell. The superlattice, the spin–orbit shift and the structures that are shown are the small cell's.", "check_against_measurements": {"summary": "Against ten measured wurtzite junctions, all with GaN or ZnO as one side, changes in the barrier for holes were worse than predicting none. That comes from ScAlN on GaN, which missed a second-hand value (Jin et al., 2020, as quoted by Lonergan et al., 2026) by 0.79 eV. Our DFT code gives the same barrier within 0.01, and the cause is unchecked. Scandium was left out of these rules after that was seen. The other nine missed by 0.07 on average, where their measured barriers average only 0.11 and none is over 0.25, so they miss the bar too. Of four barriers for electrons, two came out at about half the measured value, and one at over twice it. Larger barriers are unchecked, and the gaps weren't scored.", "properties": {"barrier for electrons": {"bar": "missed, with only four measured junctions against the six needed, which were 0.18 eV off on barriers that average 0.33", "least_change_taken_as_resolved": "0.35 eV"}, "barrier for holes": {"bar": "missed, with an error in a change of 0.25 eV, or 0.09 without one junction with scandium, where predicting no change has 0.17 and the bar is half of that", "least_change_taken_as_resolved": "0.35 eV"}}, "failed": {"barrier for holes, counting one junction with scandium, which was then left out of the family": "an error in a change of 0.25 eV, against a bar of 0.09 and 0.17 for predicting no change"}}, "limits": "The atoms are at rest and the interfaces abrupt. Each layer is taken as coherent and uniform, whether or not it could be grown so. This method's gaps are mostly too small, by up to about 0.3 eV in cubic III–V compounds, 0.5 in cubic II–VI ones and 0.9 in ZnO, so it can close a narrow gap that is really open. On this polar face the layers' polarisation gives them fields. The barriers are the steps at the interfaces, without those. In the second layer, the small cell lines indium up in a chain, which tends to lift and split its top valence levels. That is why the edges are from larger cells. The splitting and the structures that are shown, the superlattice's too, have the chain, and aren't the random alloy's. The random cells' standard errors are only from the scatter between them, and their edges aren't known to have converged with their size. The alloy of the first layer has only its small cell. An alloy's small cell can split its top valence bands without any strain, which lifts its valence edge. The small cell also mixes the valleys, so the conduction edge can lie 0.3 eV or more above the cell's lowest level, and is then uncertain by about 0.1. The line-up is the mean over two cuts of the alloy's cell, of which the first is shown. The check against measurements was made without the larger cells or the tighter solver, so it doesn't test those steps.", "definition": "A barrier is the step in energy that a carrier meets in passing from the first layer into the second, as the mean of the superlattice's two interfaces. For electrons it is the second layer's conduction edge less the first's, and for holes the first layer's valence edge less the second's.", "barriers_eV": {"HSE06": {"electrons": -1.634, "holes": -0.65}, "HSE06 with spin–orbit coupling": {"electrons": -1.634, "holes": -0.648}}, "alignment_as_calculated": "of type I, with both carriers in the second layer", "fields_along_0001_in_the_superlattices_layers_MV_per_cm": [7.8, -6.2], "first_layer": {"material": "Al0.875Ga0.125N", "cell": "one special quasirandom structure of 32 atoms", "unstrained_a_by_Vegards_law_A": 3.112, "mean_strain_in_plane_percent": 2.25, "strain_along_growth_axis_percent": -1.19, "mean_tensile_stress_in_plane_GPa": 10.2, "mean_bond_lengths_A": {"Al–N": 1.911, "Ga–N": 1.963}, "band_gap_eV": {"HSE06": 4.8, "HSE06 with spin–orbit coupling": 4.799}, "HSE06_valleys_above_conduction_edge_eV": {"Γ": [0.0], "U": [1.2, 1.2, 1.2], "K": [1.54], "M": [1.73, 1.72, 1.73]}, "r2SCAN_splitting_of_top_two_valence_bands_by_strain_and_the_cells_low_symmetry_eV": 0.385, "structure_before_relaxing": {"cell_A": [[6.364, 0.0, 0.0], [-3.182, 5.511, 0.0], [0.0, 0.0, 9.86]], "symbols": ["Al", "N", "Al", "N", "Al", "N", "Al", "N", "Al", "N", "Al", "N", "Al", "N", "Al", "N", "Al", "N", "Al", "N", "Al", "N", "Ga", "N", "Al", "N", "Al", "N", "Ga", "N", "Al", "N"], "positions_A": [[0.0, 1.837, 1.232], [0.0, 1.837, 3.081], [1.591, 0.919, 3.697], [1.591, 0.919, 0.616], [0.0, 1.837, 6.162], [0.0, 1.837, 8.011], [1.591, 0.919, 8.627], [1.591, 0.919, 5.546], [-1.591, 4.593, 1.232], [-1.591, 4.593, 3.081], [0.0, 3.674, 3.697], [0.0, 3.674, 0.616], [-1.591, 4.593, 6.162], [-1.591, 4.593, 8.011], [0.0, 3.674, 8.627], [0.0, 3.674, 5.546], [3.182, 1.837, 1.232], [3.182, 1.837, 3.081], [4.773, 0.919, 3.697], [4.773, 0.919, 0.616], [3.182, 1.837, 6.162], [3.182, 1.837, 8.011], [4.773, 0.919, 8.627], [4.773, 0.919, 5.546], [1.591, 4.593, 1.232], [1.591, 4.593, 3.081], [3.182, 3.674, 3.697], [3.182, 3.674, 0.616], [1.591, 4.593, 6.162], [1.591, 4.593, 8.011], [3.182, 3.674, 8.627], [3.182, 3.674, 5.546]]}, "structure_after_relaxing": {"cell_A": [[6.364, 0.0, 0.0], [-3.182, 5.511, 0.0], [0.0, 0.0, 9.873]], "symbols": ["Al", "N", "Al", "N", "Al", "N", "Al", "N", "Al", "N", "Al", "N", "Al", "N", "Al", "N", "Al", "N", "Al", "N", "Al", "N", "Ga", "N", "Al", "N", "Al", "N", "Ga", "N", "Al", "N"], "positions_A": [[0.007, 1.839, 1.217], [0.006, 1.837, 3.116], [1.591, 0.917, 3.673], [1.591, 0.919, 0.645], [0.003, 1.838, 6.129], [0.036, 1.859, 8.033], [1.591, 0.919, 8.61], [1.591, 0.915, 5.579], [-1.591, 4.594, 1.206], [-1.591, 4.596, 3.106], [-0.004, 3.674, 3.661], [-0.003, 3.672, 0.653], [-1.591, 4.593, 6.14], [-1.591, 4.593, 8.054], [-0.006, 3.672, 8.621], [-0.039, 3.656, 5.559], [3.175, 1.839, 1.217], [3.176, 1.837, 3.116], [4.773, 0.921, 3.658], [4.773, 0.921, 0.711], [3.179, 1.838, 6.129], [3.146, 1.859, 8.033], [4.773, 0.926, 8.623], [4.773, 0.959, 5.562], [1.591, 4.586, 1.213], [1.591, 4.589, 3.117], [3.186, 3.674, 3.661], [3.185, 3.672, 0.653], [1.591, 4.59, 6.132], [1.591, 4.553, 8.09], [3.188, 3.672, 8.621], [3.221, 3.656, 5.559]]}}, "second_layer": {"material": "In0.1875Ga0.8125N", "cell": "one special quasirandom structure of 32 atoms, and 6 random cells of 256 for its edges", "unstrained_a_by_Vegards_law_A": 3.25, "mean_strain_in_plane_percent": -2.09, "strain_along_growth_axis_percent": 1.33, "mean_tensile_stress_in_plane_GPa": -8.6, "mean_bond_lengths_A": {"Ga–N": 1.942, "In–N": 2.092}, "band_gap_eV": {"HSE06": 2.516, "HSE06 with spin–orbit coupling": 2.517}, "standard_errors_of_the_random_cells_mean_eV": {"valence_edge": 0.007, "conduction_edge": 0.005, "gap": 0.012}, "small_cells_HSE06_valleys_above_its_own_conduction_edge_eV": {"Γ": [0.0], "U": [2.42, 2.39, 2.42], "K": [3.28], "M": [3.66, 3.71, 3.66]}, "small_cells_r2SCAN_splitting_of_top_two_valence_bands_by_strain_and_its_low_symmetry_eV": 0.085, "small_cells_own_highest_level_above_the_valence_edge_eV": 0.098, "structure_before_relaxing": {"cell_A": [[6.364, 0.0, 0.0], [-3.182, 5.511, 0.0], [0.0, 0.0, 10.697]], "symbols": ["In", "N", "Ga", "N", "Ga", "N", "Ga", "N", "Ga", "N", "Ga", "N", "Ga", "N", "Ga", "N", "In", "N", "Ga", "N", "Ga", "N", "Ga", "N", "Ga", "N", "In", "N", "Ga", "N", "Ga", "N"], "positions_A": [[0.0, 1.837, 1.337], [0.0, 1.837, 3.343], [1.591, 0.919, 4.011], [1.591, 0.919, 0.669], [0.0, 1.837, 6.686], [0.0, 1.837, 8.691], [1.591, 0.919, 9.36], [1.591, 0.919, 6.017], [-1.591, 4.593, 1.337], [-1.591, 4.593, 3.343], [0.0, 3.674, 4.011], [0.0, 3.674, 0.669], [-1.591, 4.593, 6.686], [-1.591, 4.593, 8.691], [0.0, 3.674, 9.36], [0.0, 3.674, 6.017], [3.182, 1.837, 1.337], [3.182, 1.837, 3.343], [4.773, 0.919, 4.011], [4.773, 0.919, 0.669], [3.182, 1.837, 6.686], [3.182, 1.837, 8.691], [4.773, 0.919, 9.36], [4.773, 0.919, 6.017], [1.591, 4.593, 1.337], [1.591, 4.593, 3.343], [3.182, 3.674, 4.011], [3.182, 3.674, 0.669], [1.591, 4.593, 6.686], [1.591, 4.593, 8.691], [3.182, 3.674, 9.36], [3.182, 3.674, 6.017]]}, "structure_after_relaxing": {"cell_A": [[6.364, 0.0, 0.0], [-3.182, 5.511, 0.0], [0.0, 0.0, 10.703]], "symbols": ["In", "N", "Ga", "N", "Ga", "N", "Ga", "N", "Ga", "N", "Ga", "N", "Ga", "N", "Ga", "N", "In", "N", "Ga", "N", "Ga", "N", "Ga", "N", "Ga", "N", "In", "N", "Ga", "N", "Ga", "N"], "positions_A": [[0.0, 1.831, 1.398], [0.0, 1.836, 3.53], [1.601, 0.894, 4.103], [1.576, 0.82, 0.508], [0.0, 1.843, 6.684], [0.0, 1.848, 8.648], [1.583, 0.909, 9.303], [1.594, 0.901, 6.061], [-1.578, 4.608, 1.277], [-1.497, 4.659, 3.253], [-0.0, 3.713, 4.037], [0.0, 3.76, 0.583], [-1.575, 4.587, 6.746], [-1.583, 4.582, 8.679], [-0.0, 3.677, 9.344], [-0.0, 3.688, 6.012], [3.182, 1.819, 1.348], [3.182, 1.734, 3.46], [4.763, 0.894, 4.103], [4.788, 0.82, 0.508], [3.182, 1.821, 6.741], [3.182, 1.839, 8.692], [4.781, 0.909, 9.303], [4.77, 0.901, 6.061], [1.578, 4.608, 1.277], [1.497, 4.659, 3.253], [3.182, 3.716, 4.077], [3.182, 3.776, 0.601], [1.575, 4.587, 6.746], [1.583, 4.582, 8.679], [3.182, 3.687, 9.339], [3.182, 3.674, 6.189]]}}, "superlattice_before_relaxing": {"cell_A": [[6.364, 0.0, 0.0], [-3.182, 5.511, 0.0], [0.0, 0.0, 30.864]], "symbols": ["Al", "N", "Al", "N", "Al", "N", "Al", "N", "Al", "N", "Al", "N", "Al", "N", "Al", "N", "Al", "N", "Al", "N", "Al", "N", "Ga", "N", "Al", "N", "Al", "N", "Ga", "N", "Al", "N", "Al", "N", "Al", "N", "Al", "N", "Al", "N", "Al", "N", "Al", "N", "Al", "N", "Al", "N", "In", "N", "Ga", "N", "Ga", "N", "Ga", "N", "Ga", "N", "Ga", "N", "Ga", "N", "Ga", "N", "In", "N", "Ga", "N", "Ga", "N", "Ga", "N", "Ga", "N", "In", "N", "Ga", "N", "Ga", "N", "In", "N", "Ga", "N", "Ga", "N", "Ga", "N", "In", "N", "Ga", "N", "Ga", "N", "In", "N"], "positions_A": [[0.007, 1.839, 1.217], [0.006, 1.837, 3.116], [1.591, 0.917, 3.673], [1.591, 0.919, 0.645], [0.003, 1.838, 6.129], [0.036, 1.859, 8.033], [1.591, 0.919, 8.61], [1.591, 0.915, 5.579], [-1.591, 4.594, 1.206], [-1.591, 4.596, 3.106], [-0.004, 3.674, 3.661], [-0.003, 3.672, 0.653], [-1.591, 4.593, 6.14], [-1.591, 4.593, 8.054], [-0.006, 3.672, 8.621], [-0.039, 3.656, 5.559], [3.175, 1.839, 1.217], [3.176, 1.837, 3.116], [4.773, 0.921, 3.658], [4.773, 0.921, 0.711], [3.179, 1.838, 6.129], [3.146, 1.859, 8.033], [4.773, 0.926, 8.623], [4.773, 0.959, 5.562], [1.591, 4.586, 1.213], [1.591, 4.589, 3.117], [3.186, 3.674, 3.661], [3.185, 3.672, 0.653], [1.591, 4.59, 6.132], [1.591, 4.553, 8.09], [3.188, 3.672, 8.621], [3.221, 3.656, 5.559], [0.007, 1.839, 11.09], [0.006, 1.837, 12.989], [1.591, 0.917, 13.546], [1.591, 0.919, 10.518], [-1.591, 4.594, 11.079], [-1.591, 4.596, 12.979], [-0.004, 3.674, 13.534], [-0.003, 3.672, 10.527], [3.175, 1.839, 11.09], [3.176, 1.837, 12.989], [4.773, 0.921, 13.531], [4.773, 0.921, 10.584], [1.591, 4.586, 11.086], [1.591, 4.589, 12.99], [3.186, 3.674, 13.534], [3.185, 3.672, 10.527], [0.0, 1.831, 16.208], [0.0, 1.836, 18.34], [1.601, 0.894, 18.913], [1.576, 0.82, 15.318], [0.0, 1.843, 21.494], [0.0, 1.848, 23.457], [1.583, 0.909, 24.112], [1.594, 0.901, 20.871], [-1.578, 4.608, 16.086], [-1.497, 4.659, 18.063], [-0.0, 3.713, 18.847], [0.0, 3.76, 15.393], [-1.575, 4.587, 21.555], [-1.583, 4.582, 23.488], [-0.0, 3.677, 24.154], [0.0, 3.688, 20.822], [3.182, 1.819, 16.157], [3.182, 1.734, 18.269], [4.763, 0.894, 18.913], [4.788, 0.82, 15.318], [3.182, 1.821, 21.55], [3.182, 1.839, 23.502], [4.781, 0.909, 24.112], [4.77, 0.901, 20.871], [1.578, 4.608, 16.086], [1.497, 4.659, 18.063], [3.182, 3.716, 18.887], [3.182, 3.776, 15.411], [1.575, 4.587, 21.555], [1.583, 4.582, 23.488], [3.182, 3.687, 24.149], [3.182, 3.674, 20.999], [0.0, 1.831, 26.91], [0.0, 1.836, 29.042], [1.601, 0.894, 29.616], [1.576, 0.82, 26.02], [-1.578, 4.608, 26.789], [-1.497, 4.659, 28.765], [-0.0, 3.713, 29.549], [0.0, 3.76, 26.095], [3.182, 1.819, 26.86], [3.182, 1.734, 28.972], [4.763, 0.894, 29.616], [4.788, 0.82, 26.02], [1.578, 4.608, 26.789], [1.497, 4.659, 28.765], [3.182, 3.716, 29.589], [3.182, 3.776, 26.113]]}, "superlattice_after_relaxing": {"cell_A": [[6.364, 0.0, 0.0], [-3.182, 5.511, 0.0], [0.0, 0.0, 30.864]], "symbols": ["Al", "N", "Al", "N", "Al", "N", "Al", "N", "Al", "N", "Al", "N", "Al", "N", "Al", "N", "Al", "N", "Al", "N", "Al", "N", "Ga", "N", "Al", "N", "Al", "N", "Ga", "N", "Al", "N", "Al", "N", "Al", "N", "Al", "N", "Al", "N", "Al", "N", "Al", "N", "Al", "N", "Al", "N", "In", "N", "Ga", "N", "Ga", "N", "Ga", "N", "Ga", "N", "Ga", "N", "Ga", "N", "Ga", "N", "In", "N", "Ga", "N", "Ga", "N", "Ga", "N", "Ga", "N", "In", "N", "Ga", "N", "Ga", "N", "In", "N", "Ga", "N", "Ga", "N", "Ga", "N", "In", "N", "Ga", "N", "Ga", "N", "In", "N"], "positions_A": [[0.0, 1.837, 1.198], [0.002, 1.839, 3.094], [1.589, 0.918, 3.69], [1.593, 0.902, 0.66], [0.004, 1.837, 6.151], [0.036, 1.857, 8.032], [1.592, 0.92, 8.619], [1.588, 0.918, 5.576], [-1.579, 4.595, 1.258], [-1.58, 4.597, 3.129], [-0.004, 3.669, 3.693], [0.0, 3.69, 0.632], [-1.593, 4.593, 6.148], [-1.592, 4.595, 8.042], [-0.007, 3.673, 8.621], [-0.038, 3.65, 5.566], [3.181, 1.82, 1.242], [3.18, 1.824, 3.122], [4.775, 0.923, 3.686], [4.77, 0.902, 0.665], [3.179, 1.839, 6.14], [3.145, 1.858, 8.024], [4.771, 0.928, 8.635], [4.776, 0.962, 5.566], [1.579, 4.594, 1.264], [1.58, 4.594, 3.14], [3.186, 3.67, 3.667], [3.181, 3.678, 0.794], [1.594, 4.589, 6.144], [1.591, 4.555, 8.081], [3.189, 3.671, 8.621], [3.221, 3.653, 5.551], [0.007, 1.847, 11.091], [0.004, 1.85, 12.972], [1.587, 0.906, 13.515], [1.593, 0.921, 10.51], [-1.592, 4.589, 11.072], [-1.592, 4.585, 12.951], [0.0, 3.688, 13.535], [-0.003, 3.674, 10.503], [3.175, 1.848, 11.099], [3.178, 1.851, 12.985], [4.778, 0.906, 13.504], [4.772, 0.923, 10.576], [1.592, 4.581, 11.077], [1.593, 4.58, 12.953], [3.182, 3.694, 13.552], [3.185, 3.672, 10.502], [-0.001, 1.836, 16.222], [0.0, 1.835, 18.365], [1.6, 0.893, 18.923], [1.579, 0.817, 15.363], [0.0, 1.842, 21.491], [0.0, 1.848, 23.46], [1.583, 0.907, 24.089], [1.594, 0.9, 20.889], [-1.575, 4.608, 16.122], [-1.495, 4.656, 18.102], [0.001, 3.709, 18.863], [-0.0, 3.767, 15.423], [-1.575, 4.585, 21.55], [-1.583, 4.582, 23.489], [-0.0, 3.677, 24.132], [0.0, 3.685, 20.843], [3.184, 1.82, 16.181], [3.182, 1.731, 18.3], [4.764, 0.893, 18.924], [4.786, 0.818, 15.355], [3.182, 1.821, 21.544], [3.182, 1.838, 23.504], [4.781, 0.907, 24.089], [4.771, 0.9, 20.889], [1.576, 4.609, 16.118], [1.495, 4.657, 18.1], [3.182, 3.713, 18.893], [3.183, 3.78, 15.454], [1.576, 4.585, 21.551], [1.583, 4.582, 23.489], [3.182, 3.687, 24.127], [3.182, 3.673, 21.013], [-0.0, 1.835, 26.869], [-0.001, 1.839, 29.009], [1.6, 0.895, 29.56], [1.575, 0.819, 26.004], [-1.578, 4.609, 26.755], [-1.494, 4.66, 28.735], [-0.0, 3.715, 29.507], [-0.0, 3.764, 26.079], [3.182, 1.819, 26.814], [3.182, 1.736, 28.935], [4.763, 0.895, 29.561], [4.789, 0.819, 26.003], [1.577, 4.609, 26.754], [1.493, 4.66, 28.735], [3.181, 3.719, 29.526], [3.182, 3.779, 26.1]]}, "run_times": ["r²SCAN+rVV10 relaxation of the 32-atom cell in our DFT code (32 atoms): 26 s on 16 vCPUs (AMD EPYC).", "HSE06 levels of the 32-atom cell in our DFT code (32 atoms): 38 s on 16 vCPUs (AMD EPYC).", "r²SCAN+rVV10 relaxation of a random cell of 256 atoms in our DFT code, 6 runs (256 atoms): 182 to 248 s each on 32 vCPUs (AMD EPYC, Intel Xeon).", "HSE06 levels of a random cell of 256 atoms in our DFT code, 6 runs (256 atoms): 16 to 20 s each on one H200."]}